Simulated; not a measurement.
{"formula": "CsGdSe4", "space_group": "P4/nbm", "property": "electric field gradients and quadrupole couplings", "method": {"name": "r²SCAN+rVV10", "program": "dft", "known_error": "In our tests on 74 crystals, none a known magnet or with a U, 83 quadrupole couplings lay typically 10% from the measured ones, but small ones can be far off, and in four salts with nearly degenerate d orbitals Fe's Mössbauer splittings were mostly 1.6 to 3 times too large."}, "notes": ["The gradients are for atoms at rest. Vzz is the tensor's principal value of largest size. A coupling is the size of eQVzz/h, for the isotope's tabulated quadrupole moment Q (Stone, IAEA, INDC(NDS)-0833, 2021).", "Spin–orbit coupling is left out, which can move the gradients at and beside Gd. In our tests it moved some heavy elements' by next to nothing, and Bi's in Bi₂Se₃ by over half.", "The gradient at Gd is less sure than the known error says: in our tests on three metals, Gd's was 0.4 to 1.6 times the measured one.", "The gradients are those of the magnetic state, whose order, uneven filling of the orbitals or slight distortion can give a site a gradient or an asymmetry that the structure's symmetry forbids. Where it makes a site's atoms differ, the largest is given. An NQR line leaves out the hyperfine field of that order, which would split it.", "The remaining notes are on the crystal's structure and ground state.", "r²SCAN+rVV10 can choose the wrong magnetic order, or give one to a crystal that really has none."], "caution": "The crystal's structure or ground state is in some doubt; see the notes after the results.", "values": {"sites": {"Cs": {"Vzz_1e21_V_per_m2": -10.0, "asymmetry": 0.0, "Vzz_axis": "along c", "isotope": "133Cs", "quadrupole_coupling_size_MHz": 0.833, "highest_NQR_line_MHz": 0.178}, "Gd": {"Vzz_1e21_V_per_m2": 3.26, "asymmetry": 0.0, "isotope": "155Gd", "quadrupole_coupling_size_MHz": 100, "highest_NQR_line_MHz": 50.1}, "Se": {"Vzz_1e21_V_per_m2": 54.7, "asymmetry": 0.09}}}, "structure": {"origin_choice": 2, "cell": {"a": 6.299, "c": 8.935}, "sites": [["Cs", "2a", 0.25, 0.25, 0], ["Gd", "2b", 0.25, 0.25, 0.5], ["Se", "8m", 0.1153, 0.8847, 0.3073]], "relaxed_in": "r²SCAN+rVV10", "starting_structure": "a calculated one, made by putting other elements into a structure from the Materials Project or the Crystallography Open Database and relaxing it with the learned potential PET-OMat"}, "ground_state": {"method": "r²SCAN+rVV10", "program": "dft", "energy_above_hull_meV_per_atom": 0, "magnetic_order": "antiferromagnetic"}, "notes_on_the_results": {"notes": ["The remaining notes are on the crystal's structure and ground state.", "At its size, the gap in r²SCAN+rVV10 is typically 20 to 40% too narrow, by our tests, and can be under half the real one."]}, "run_times": {"this_property": ["r²SCAN+rVV10 single point with electric field gradients (12 atoms, 108 k-points, spin-polarised): 6.5 min on 4 vCPUs (Intel Xeon)."]}}